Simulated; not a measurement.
{"formula": "NaCuTiTeSe2", "space_group": "P2_1/m", "property": "orbital make-up of the electronic states", "method": {"name": "r²SCAN, with Löwdin's projections of the states", "program": "our DFT code", "known_error": "In our tests on 61 crystals, our DFT code and VASP agreed within 0.05 eV on a centre and 1 point on a share nine times in ten, but another choice of orbitals often changes a share by 10 to 60% of itself, and typically moves a centre by 0.1 eV, or by 0.3 for an early metal's d and 0.7 for a metal's p."}, "notes": ["Our DFT code projects the states on free atoms' orbitals, made orthogonal by Löwdin's method, and our own script averages over energy, so counts and shares are approximate.", "A shell's centre is the mean energy of the middle 80% of its filled states, over all its element's atoms, and its marks are the means around their 10% and 90% points. Its count includes its share of the bonds, so a formally empty shell has one too.", "Energies are from the Fermi level, and states are counted down to −12 eV, or −17 for Ti 3d, Te 5s, Te 5p and Se 4p. A shell may have gaps between its marks, so its centre is a mean and needn't be a level. Weight in a distant band can pull a mark far out, and the centre too.", "Densities of states are of both spins, and are converged to about 5%, except beside narrow peaks and in dips. Those at the Fermi level are averaged over about 0.1 eV, so beside a steep edge they take in its tail.", "The rest of the states lies in shells that aren't named, such as most elements' outer s, or in no orbital, as between the atoms. Most metals' empty p shells aren't projected on, so their neighbours' counts and shares take in part of that weight.", "These states are calculated without spin–orbit coupling, which would split Se 4p and Te 5p."], "caution": "The crystal's structure or ground state is in some doubt; see the notes after the results.", "values": {"filled_shells": {"Cu 3d": {"electrons_per_atom": 9.7, "centre_eV": -3.03, "lower_mark_eV": -4.3, "upper_mark_eV": -1.6}, "Ti 3d": {"electrons_per_atom": 2.7, "centre_eV": -2.97, "lower_mark_eV": null, "upper_mark_eV": -0.7}, "Te 5s": {"electrons_per_atom": 1.8, "centre_eV": -11.67, "lower_mark_eV": -12.2, "upper_mark_eV": -7.8}, "Te 5p": {"electrons_per_atom": 4.6, "centre_eV": -3.15, "lower_mark_eV": -5.3, "upper_mark_eV": -0.9}, "Se 4p": {"electrons_per_atom": 4.8, "centre_eV": -3.43, "lower_mark_eV": -5.1, "upper_mark_eV": -1.6}}, "states_at_the_fermi_level_per_eV_per_atom": 0.18, "mean_states_per_eV_per_atom_in_ranges_from_the_fermi_level": {"−1.5 to 0 eV": 0.38, "−0.3 to 0 eV": 0.16, "0 to 0.3 eV": 0.22, "0 to 1.5 eV": 0.67}, "shares_at_the_fermi_level_percent": {"Ti 3d": 65, "Te 5p": 17, "Se 4p": 8, "Cu 3d": 7, "the rest": 4}, "states_at_the_fermi_level_per_eV_per_atom_of_its_element": {"Cu 3d": 0.074, "Ti 3d": 0.69, "Te 5s": 0.001, "Te 5p": 0.18, "Se 4p": 0.043}}, "structure": {"cell": {"a": 8.011, "b": 3.751, "c": 9.367, "beta": 108}, "sites": [["Na", "2e", 0.2038, 0.25, 0.2235], ["Cu", "2e", 0.0774, 0.25, 0.5954], ["Ti", "2e", 0.6793, 0.25, 0.1595], ["Te", "2e", 0.7321, 0.25, 0.4655], ["Se", "2e", 0.106, 0.25, 0.8575], ["Se", "2e", 0.556, 0.25, 0.8648]], "relaxed_in": "r²SCAN", "starting_structure": "a calculated one from the Open Quantum Materials Database"}, "ground_state": {"method": "r²SCAN", "program": "our DFT code", "energy_above_hull_meV_per_atom": 0, "magnetic_order": "antiferromagnetic", "kind_of_order_is_decided_in_this_method": false}, "notes_on_the_results": {"notes": ["Part of Ti 3d lies far down, among the s bands, which pull its lower mark down to −6.7 eV, so that isn't given as a value.", "Within 1.5 eV of the Fermi level the density of states, per eV and atom and averaged over about 0.1 eV, is highest (1.41) at +0.75 eV. It stays above half of that from +0.38 to +1.18 eV. Unaveraged, it is under 0.002, as in a gap or a very light band, from about +1.37 to +1.57 eV.", "The remaining notes are on the crystal's structure and ground state.", "The magnetic order is undecided, since the lowest states are too close to rank with confidence. DFT often gives a metal weak moments that the real one lacks, so this one's may not be real.", "The ground state's bands, in r²SCAN, touch or overlap only slightly, and that functional can close a real gap."]}, "run_times": {"this_property": ["Our DFT code, r²SCAN single point with density of states (24 atoms, 120 k-points, 720-point k-mesh for the density of states, spin-polarised): 5.5 min on 16 vCPUs (Intel Xeon)."]}}